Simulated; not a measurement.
{"formula": "Cs2WCl6", "space_group": "Fm-3m", "property": "band gap and magnetic moments under pressure", "method": {"name": "r²SCAN+U+rVV10 (U = 3 eV on W), from cells of slightly less and more volume with the shape and atoms relaxed, at 0 K", "program": "dft", "known_error": "In our tests of r²SCAN on nine mostly stiff crystals without moments, the gap's dE/d ln V was on average 1.0 eV from the measured one and its dE/dP 7 meV per GPa, though a soft crystal's error per GPa can be many times that, and those tests say nothing of a magnet's slopes."}, "notes": ["The slopes leave out spin–orbit coupling, which can change them.", "The remaining notes are on the crystal's structure and ground state.", "The magnetic orders were compared without spin–orbit coupling, which is strong on W, and can change which is lowest.", "r²SCAN+U+rVV10 can choose the wrong magnetic order, or give one to a crystal that really has none."], "caution": "Some of these results are doubtful; see the notes after them.", "values": {"gap_slope_with_pressure_meV_per_GPa": -54.6, "gap_slope_with_log_volume_eV": 0.88, "least_direct_gap_slope_with_log_volume_eV": 0.55, "log_moment_slope_with_log_volume": 0.03, "hydrostatic_bulk_modulus_GPa": 16.1}, "structure": {"cell": {"a": 10.206}, "sites": [["Cs", "8c", 0.25, 0.25, 0.25], ["W", "4a", 0, 0, 0], ["Cl", "24e", 0.2354, 0, 0]], "relaxed_in": "r²SCAN+U+rVV10 (U = 3 eV on W)", "starting_structure": "a measured one from the Crystallography Open Database"}, "ground_state": {"method": "r²SCAN+U+rVV10", "program": "dft", "energy_above_hull_meV_per_atom": 0, "band_gap_eV": 1.72, "band_gap_with_spin_orbit_eV": 1.73, "magnetic_order": "antiferromagnetic"}, "notes_on_the_results": {"notes": ["With 2% less and more volume (steps of 0.02 in ln V), and the shape and atoms relaxed, in the same magnetic order, the pressure changes by +0.34 and −0.30 GPa, which is a bulk modulus of 16.1 GPa.", "The r²SCAN+U+rVV10 gap changes by −18 meV when squeezed and by +17 meV when stretched, so dE/d ln V is 0.88 eV and dE/dP is −54.6 meV per GPa.", "The least direct gap changes by −11 meV when squeezed and by +11 meV when stretched, so its dE/d ln V is 0.55 eV and its dE/dP is −34.1 meV per GPa.", "The integral of the spin density's size, which is 0.25 μB per atom, changes by −0.06% when squeezed and by +0.05% when stretched, so d ln m/d ln V is 0.03.", "A slope of under 1 eV in the volume is within the method's error, so even its sign is unsure.", "The remaining notes are on the crystal's structure and ground state.", "The spins lie 7.2 Å or more apart and hardly couple, so they would be paramagnetic at all but the lowest temperatures.", "The gap in r²SCAN+U+rVV10 may be too narrow, but a U on Mo or W can also open a gap in a crystal that is really a metal."]}, "run_times": {"this_property": ["r²SCAN+U+rVV10 relaxation in a fixed cell, 9 runs (18 atoms, 72 k-points, spin-polarised): from 23 s (2 steps) to 48 s (4 steps) on 16 vCPUs, summing to 4.9 min.", "r²SCAN+U+rVV10 single point with band energies, 3 runs (18 atoms, 72 k-points, spin-polarised): from 17 s (bands at 14 k-points) to 23 s (bands at 15 k-points) on 16 vCPUs (AMD EPYC), summing to 59 s.", "Together these used 94 vCPU-minutes."]}}